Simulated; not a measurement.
{"material": "amorphous Ti₄₀Ta₃₅Y₂₅ oxide", "family": "amorphous high-κ oxides", "design": {"base": "Ta", "second": "Ti", "second_percent": 40, "third": "Y", "third_percent": 25, "fourth": null, "fourth_percent": 0, "nitrogen": 0}, "nominal_atomic_percent": {"O": 67.21, "Ta": 11.48, "Ti": 13.11, "Y": 8.2}, "method": "One cell of this glass, which learned potentials quenched from the melt and DFT then relaxed. One cell's values scatter about the glass's. Springs kept the hot anions from pairing. So fast a quench leaves more disorder than a real glass has, and the composition may really crystallise or unmix. VASP then calculated the cells in r²SCAN+rVV10 at one k-point, without spin. A cell counts as relaxed if no force is over 0.15 eV/Å. A learned potential proposes how the ions follow a strain or a field, and directions in which it slides are pinned. That can leave one cell's modulus a fifth too high. The moduli are Voigt's averages, an upper bound. Neighbours are counted within 1.32 times the cation's usual distance to its three nearest anions, and their means are over the cations. The mean bond length averages each kind of bond's median. The formation energy is from the elements' crystals and molecules, whose runs had their own cutoff and k-meshes, with no correction. The electrons' responses are plain r²SCAN's. The spectrum is of independent electrons on a finer mesh, with the empty bands raised by HSE06's shift. Tauc's line is fitted where α is 30,000 to 200,000 per cm, and no gap is given where it ends well below the cells' lowest transitions. The index is at 633 nm, from ε∞ in a finite field, with that spectrum's dispersion.", "check_against_measurements": {"summary": "Against measurements on dense films and bulk glasses of oxides and oxynitrides, this method's mean error, and its root-mean-square error in a change, were: density 1% low and 5% (45 cases); Young's modulus 18% low and 21% (29 cases); index 1% high and 3% (34 cases); dielectric constant κ 3% low and 37% (76 cases); Tauc gap 13% low and 23% (31 cases, and 1 with no value). Over amorphous materials of all sorts, they were 1% high and 2% for 50 bond lengths, and 1% high and 13% for 53 coordination numbers. No formation energy or thermal conductivity was compared.", "properties": {"density": {"bar": "met", "least_change_taken_as_resolved": "12%"}, "Young's modulus": {"bar": "missed, with an error in a change of 21% (23% among films), against a bar of 11% and 64% for predicting no change", "least_change_taken_as_resolved": "26%"}, "refractive index": {"bar": "missed, with an error in a change of 4.1% among films, against a bar of 3.5% and 19% for predicting no change", "least_change_taken_as_resolved": "7%"}, "dielectric constant κ": {"bar": "missed, with an error in a change of 37% (45% among films), against a bar of 15% and 90% for predicting no change", "least_change_taken_as_resolved": "57%"}, "Tauc gap": {"bar": "missed, with an error in a change of 23%, against a bar of 9% and 39% for predicting no change", "least_change_taken_as_resolved": "26%"}, "mean bond length": {"bar": "missed, with an error in a change of 2.7% among films, against a bar of 2% and 22% for predicting no change", "least_change_taken_as_resolved": "4%"}, "mean coordination number": {"bar": "missed, with an error in a change of 13% (15% among films), against a bar of 10% and 69% for predicting no change", "least_change_taken_as_resolved": "17%"}}}, "atoms_in_the_cell": {"O": 68, "Ta": 12, "Ti": 13, "Y": 8}, "density_g_per_cm3": 5.713, "youngs_modulus_gpa": 100.008, "mean_coordination": 5.848, "mean_bond_length_angstrom": 2.049, "formation_energy_ev_per_atom": -3.331, "static_dielectric_constant": 20.967, "refractive_index": 2.127, "tauc_gap_ev": 4.395, "bulk_modulus_gpa": 71.319, "shear_modulus_gpa": 39.489, "electronic_dielectric_constant": 4.331, "hse06_gap_between_levels_at_gamma_ev": 4.184, "failures": [], "structure_from_the_learned_potential": {"cubic_cell_side_angstrom": 11.109, "positions_angstrom": {"O": [[5.856, 0.475, 4.67], [7.806, 1.089, 8.993], [10.611, 10.189, 9.803], [2.26, 5.542, 2.025], [6.79, 7.905, 8.749], [4.869, 5.553, 6.748], [1.063, 8.952, 7.073], [1.209, 2.787, 0.757], [10.114, 0.873, 7.838], [8.206, 4.626, 4.935], [9.763, 0.969, 3.291], [5.257, 0.603, 10.695], [10.903, 0.511, 1.079], [5.504, 2.789, 8.389], [5.478, 3.377, 5.317], [3.905, 8.565, 7.997], [9.667, 2.868, 0.707], [5.666, 5.834, 4.008], [4.403, 3.775, 2.614], [1.834, 2.72, 6.112], [9.053, 3.653, 9.32], [2.902, 4.765, 4.775], [3.561, 2.72, 10.808], [3.767, 1.246, 3.749], [10.668, 5.834, 3.483], [6.63, 10.485, 7.122], [0.571, 1.846, 9.507], [7.57, 5.863, 10.232], [7.763, 9.803, 3.154], [8.812, 0.329, 5.44], [8.483, 6.982, 3.184], [10.033, 9.192, 1.894], [7.439, 2.369, 3.802], [5.687, 1.745, 1.969], [7.902, 2.206, 6.722], [9.231, 9.601, 7.475], [6.726, 7.834, 0.912], [9.941, 3.389, 3.461], [1.32, 0.326, 7.401], [7.183, 6.975, 6.145], [2.857, 2.629, 8.488], [1.244, 2.511, 3.189], [2.12, 7.396, 4.47], [7.328, 4.653, 7.487], [2.473, 6.699, 8.447], [10.591, 8.294, 4.761], [7.095, 3.037, 10.731], [1.184, 7.349, 10.533], [7.932, 4.68, 1.797], [0.785, 7.693, 1.979], [3.486, 10.294, 5.905], [5.304, 8.903, 4.69], [0.743, 3.992, 8.289], [0.631, 6.006, 6.545], [10.455, 2.797, 6.028], [2.641, 9.749, 3.307], [8.094, 0.39, 0.778], [10.248, 5.532, 0.519], [4.193, 7.233, 2.628], [2.161, 9.588, 9.501], [2.766, 0.127, 0.767], [4.854, 8.963, 10.351], [3.96, 0.304, 8.365], [10.314, 6.782, 8.739], [5.012, 10.022, 2.236], [1.504, 5.013, 10.38], [4.377, 6.501, 10.35], [2.918, 8.652, 0.775]], "Ta": [[0.821, 5.924, 8.616], [7.475, 2.943, 8.44], [10.85, 2.149, 2.074], [8.911, 2.09, 4.882], [6.39, 5.275, 5.719], [1.804, 3.163, 10.099], [6.041, 7.36, 10.42], [3.81, 5.365, 3.264], [2.805, 10.1, 7.676], [0.595, 2.141, 7.419], [8.627, 4.514, 0.073], [4.326, 10.493, 4.171]], "Ti": [[10.184, 7.714, 3.121], [8.941, 10.634, 2.271], [6.607, 1.469, 0.512], [8.901, 5.106, 3.353], [5.596, 2.081, 3.912], [10.816, 10.182, 8.014], [8.172, 0.127, 7.204], [4.184, 10.13, 0.638], [2.571, 8.086, 2.716], [0.896, 7.655, 5.736], [3.137, 7.919, 9.821], [0.892, 6.148, 0.803], [4.393, 1.725, 9.367]], "Y": [[0.889, 9.698, 0.385], [8.296, 6.538, 8.091], [5.749, 8.594, 6.821], [6.412, 8.002, 3.035], [3.78, 3.671, 6.65], [3.103, 2.093, 1.861], [9.689, 1.12, 10.238], [0.733, 4.113, 4.689]]}}, "structure_relaxed_by_dft": {"cubic_cell_side_angstrom": 11.011, "positions_angstrom": {"O": [[5.805, 0.517, 4.67], [7.641, 1.063, 8.862], [10.459, 10.043, 9.696], [2.218, 5.365, 2.045], [6.71, 7.881, 8.622], [4.93, 5.805, 6.703], [1.06, 8.837, 7.033], [1.169, 2.727, 0.78], [9.966, 0.797, 7.753], [8.201, 4.608, 4.899], [9.631, 0.921, 3.263], [5.216, 0.616, 10.603], [10.76, 0.454, 1.051], [5.425, 2.921, 8.309], [5.395, 3.459, 5.408], [3.807, 8.439, 7.967], [9.544, 2.822, 0.717], [5.666, 5.79, 3.96], [4.386, 3.729, 2.706], [1.835, 2.78, 6.115], [9.006, 3.513, 9.25], [2.887, 4.794, 4.82], [3.542, 2.703, 10.739], [3.702, 1.278, 3.794], [10.625, 5.754, 3.338], [6.465, 10.273, 7.003], [0.566, 1.749, 9.414], [7.554, 5.836, 10.084], [7.683, 9.717, 3.14], [8.674, 0.264, 5.385], [8.438, 6.908, 3.151], [9.944, 9.061, 1.847], [7.323, 2.429, 3.781], [5.592, 1.717, 2.011], [7.768, 2.193, 6.612], [9.048, 9.391, 7.423], [6.782, 7.844, 0.859], [9.839, 3.335, 3.42], [1.288, 0.306, 7.286], [7.234, 6.985, 5.968], [2.838, 2.627, 8.423], [1.223, 2.439, 3.206], [2.205, 7.301, 4.402], [7.359, 4.703, 7.43], [2.564, 6.442, 8.341], [10.537, 8.177, 4.74], [6.986, 3.038, 10.618], [1.248, 7.227, 10.4], [7.813, 4.644, 1.758], [0.842, 7.628, 1.94], [3.47, 10.126, 5.871], [5.236, 8.796, 4.588], [0.678, 3.939, 8.294], [0.642, 5.929, 6.481], [10.345, 2.733, 5.961], [2.573, 9.732, 3.287], [7.986, 0.382, 0.753], [10.159, 5.469, 0.495], [4.183, 7.14, 2.511], [2.142, 9.51, 9.448], [2.729, 0.145, 0.741], [4.825, 8.881, 10.245], [3.94, 0.323, 8.304], [10.293, 6.858, 8.662], [4.952, 9.957, 2.216], [1.496, 4.936, 10.345], [4.388, 6.414, 10.28], [2.911, 8.582, 0.757]], "Ta": [[0.839, 5.878, 8.609], [7.395, 2.943, 8.333], [10.738, 2.089, 2.063], [8.795, 2.041, 4.842], [6.421, 5.252, 5.685], [1.769, 3.094, 10.03], [6.057, 7.297, 10.303], [3.796, 5.357, 3.289], [2.76, 10.024, 7.649], [0.575, 2.106, 7.354], [8.544, 4.461, 0.037], [4.299, 10.431, 4.153]], "Ti": [[10.13, 7.623, 3.083], [8.856, 10.509, 2.216], [6.52, 1.486, 0.552], [8.825, 5.039, 3.275], [5.491, 2.155, 3.959], [10.641, 10.023, 7.914], [7.978, 0.044, 7.113], [4.167, 10.072, 0.596], [2.591, 8.086, 2.664], [0.961, 7.559, 5.682], [3.144, 7.787, 9.734], [0.908, 6.035, 0.858], [4.381, 1.764, 9.273]], "Y": [[0.873, 9.608, 0.358], [8.334, 6.727, 7.898], [5.555, 8.334, 6.69], [6.381, 7.907, 2.983], [3.692, 3.954, 6.755], [3.076, 2.08, 1.883], [9.548, 1.088, 10.117], [0.735, 4.076, 4.648]]}}, "run_times": ["melt and quench on the learned potential PET-MAD-S 1.6 (with VASP's single points, to correct its pressure), 6 runs (100 to 104 atoms): 6,214 to 6,959 s each on 4 vCPUs (AMD EPYC).", "r²SCAN+rVV10 relaxation in VASP, 6 runs (100 to 104 atoms): 341 to 679 s each on 16 vCPUs (AMD EPYC, Intel Xeon).", "r²SCAN response to a field in VASP, 4 runs (100 to 104 atoms): 1,177 to 3,114 s each on 16 vCPUs (AMD EPYC, Intel Xeon).", "r²SCAN+rVV10 force constants in VASP, 4 runs (100 to 104 atoms): 576 to 1,281 s each on 16 vCPUs (AMD EPYC, Intel Xeon).", "r²SCAN+rVV10 elastic constants in VASP, 6 runs (100 to 104 atoms): 1,162 to 1,955 s each on 16 vCPUs (AMD EPYC, Intel Xeon).", "HSE06 levels in VASP, 4 runs (100 to 104 atoms): 200 to 442 s each on 16 vCPUs (AMD EPYC, Intel Xeon).", "r²SCAN optical spectrum in VASP, 4 runs (100 to 104 atoms): 668 to 1,300 s each on 16 vCPUs (AMD EPYC, Intel Xeon).", "r²SCAN response to a field in VASP (again, by damped steps, as the Born charges had missed their sum rule) (101 atoms): 3,032 s on 16 vCPUs (AMD EPYC)."]}